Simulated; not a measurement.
{"formula": "Y2AgAuSe4", "space_group": "P-6m2", "property": "refractive index and optical absorption", "method": {"name": "r²SCAN+rVV10 by independent particles, moved to HSE06's gap, without excitons, local fields, phonons or spin–orbit coupling", "program": "dft", "known_error": "In our tests on 54 crystals with direct gaps over 1.2 eV, it missed the refractive index measured below the gap by 3% on average, while Abbe numbers were about a quarter too high, and absorption near the edge was often only half the measured."}, "notes": ["If p, d or f levels of Au form a band edge, spin–orbit coupling mixes them, which can brighten a weak or forbidden transition, though not one that parity forbids.", "The onsets share the error of HSE06's gap. In our tests on 80 compounds of Cu or Ag, HSE06 missed the measured gap by 0.35 eV on average, and was usually too narrow.", "The remaining notes are on the crystal's structure and ground state.", "r²SCAN+rVV10 puts Cu's and Ag's filled d levels too high, so such a compound's gap is typically 0.6 to 1.1 eV too narrow, and can close.", "With spin–orbit coupling a gap in r²SCAN+rVV10 is usually too narrow, so it needn't be nearer the real one than the gap without."], "caution": "Some of these results are doubtful; see the notes after them.", "values": {"refractive_index_at_long_wavelengths": 2.4, "electronic_permittivity": 5.76, "refractive_index_at_589_nm": 2.57, "refractive_index_at_589_nm_by_polarisation": {"across c": 2.46, "along c": 2.79}, "birefringence_at_long_wavelengths": 0.28, "birefringence_at_589_nm": 0.334, "abbe_number": null, "onset_of_direct_absorption_at_1_per_μm_eV": 3.28, "onset_above_band_gap_eV": 0.94, "onset_of_direct_absorption_at_10_per_μm_eV": 3.46, "direct_absorption_at_589_nm_per_μm": 0, "efficiency_of_an_ideal_solar_cell_0.5_μm_thick_by_direct_absorption_percent": 2.4}, "structure": {"cell": {"a": 4.192, "c": 15.698}, "sites": [["Ag", "1a", 0, 0, 0], ["Y", "2h", "1/3", "2/3", 0.2522], ["Au", "1f", "2/3", "1/3", 0.5], ["Se", "2g", 0, 0, 0.1561], ["Se", "2i", "2/3", "1/3", 0.3474]], "relaxed_in": "r²SCAN+rVV10", "starting_structure": "a calculated one from the Open Quantum Materials Database"}, "ground_state": {"method": "r²SCAN+rVV10", "program": "dft", "energy_above_hull_meV_per_atom": 136, "magnetic_order": "none"}, "notes_on_the_results": {"notes": ["Every transition is moved up by 0.64 eV, which makes the least direct gap 2.37 eV, as in HSE06. The band gap in HSE06 is 2.34 eV, and without phonons nothing is absorbed between the two.", "The transition across r²SCAN+rVV10's least direct gap, at Γ, is forbidden or nearly so: its Kane energy 2|p|²/m is under 0.01 eV. The first transition at that point whose mean Kane energy is 1 eV or more lies 1.26 eV higher.", "Direct absorption that is under 1 per μm, but can still matter in a thick piece, begins at the least direct gap of 2.37 eV.", "The polarisations' onsets lie close together: their spread, from where one reaches 1 per μm to where all do, is 0.04 eV.", "Up to 9 eV, the mean ε₂, smoothed by 0.1 eV, has peaks of 8.7 at 3.8 eV and 8.5 at 6.9 eV.", "The mean index rises by 0.1595 from 656 to 486 nm, for an Abbe number of 9.9, which doesn't count, since the crystal absorbs at or near those wavelengths.", "Sunlight (AM1.5G) offers 8.4 mA/cm² above the band gap of 2.34 eV, of which a film 500 nm thick on a mirror, with no reflection at its front, absorbs 1.3. With only the radiative loss of a perfect absorber with that gap, a film's efficiency would be 2.4%.", "Spin–orbit coupling, which is left out, narrows the least direct gap by 0.20 eV, and may move the onsets by as much."]}, "run_times": {"this_property": ["HSE06 single point (8 atoms, 72 k-points): 20 s on 16 vCPUs (AMD EPYC).", "r²SCAN+rVV10 single point with independent-particle optics, 2 runs (8 atoms, 98 k-points): 25 s (1 k-point for the optics, 26 empty bands) and 5.1 min (53 empty bands, k·p interpolation between the k-points) on 4 vCPUs (AMD EPYC).", "Together these used 28 vCPU-minutes."]}}